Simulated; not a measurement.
{"formula": "YAgMgF6", "space_group": "P4_2nm", "property": "dielectric response", "method": {"name": "r²SCAN perturbation theory, at 0 K", "program": "dft", "known_error": "In our tests against measurements, in r²SCAN, electronic permittivities under 5, in transition metals' compounds, were typically 10% off (4 crystals), and static ones under 20 were 4% off (85, mostly measured at room temperature)."}, "notes": ["The indices and the reflectance, at normal incidence, hold well below the gap and above the vibrations, and the polarisability is by Clausius and Mossotti's relation. A single permittivity is a mean over directions, and the single index and the reflectance follow from the mean electronic permittivity. The principal indices are listed lowest first, and the birefringence is their spread.", "Tensors have x along a and y in the plane of a and b, and a Born tensor is that of the atom at its site's listed position, with a row for each direction of the field. An element's sites are numbered in the structure's order.", "The listed frequencies are harmonic, at Γ and transverse, with each degenerate set given once. Stability away from Γ wasn't calculated.", "The static permittivity is for a cell that keeps its shape, so it leaves out any part from a piezoelectric strain.", "The remaining notes are on the crystal's structure and ground state.", "r²SCAN puts Cu's and Ag's filled d levels too high, so such a compound's gap is typically 1 to 2 eV too narrow, and can close."], "caution": "Some of these results are doubtful; see the notes after them.", "values": {"static_permittivity": 6.7, "electronic_permittivity": 2.26, "ionic_permittivity": 4.44, "refractive_index": 1.5, "principal_refractive_indices": [1.491, 1.491, 1.526], "birefringence": 0.035, "reflectance_below_the_gap": 0.04, "electronic_polarisability_Å3_per_formula_unit": 9.27, "static_permittivity_tensor": [[7.06, 0, 0], [0, 7.06, 0], [0, 0, 5.98]], "electronic_permittivity_tensor": [[2.22, 0, 0], [0, 2.22, 0], [0, 0, 2.33]], "born_charges_e": [{"site": "Ag", "mean": 1.29, "tensor": [[1.29, -0.14, 0], [-0.14, 1.29, 0], [0, 0, 1.29]]}, {"site": "Y", "mean": 3.6, "tensor": [[3.48, -0.16, 0], [-0.16, 3.48, 0], [0, 0, 3.83]]}, {"site": "Mg", "mean": 2.15, "tensor": [[2.11, -0.1, 0], [-0.1, 2.11, 0], [0, 0, 2.22]]}, {"site": "F1", "mean": -1.17, "tensor": [[-1.08, -0.36, -0.17], [-0.36, -1.08, -0.17], [-0.15, -0.15, -1.34]]}, {"site": "F2", "mean": -1.19, "tensor": [[-1.25, -0.51, -0.01], [-0.51, -1.25, -0.01], [0.01, 0.01, -1.05]]}, {"site": "F3", "mean": -1.16, "tensor": [[-1.11, -0.4, 0.13], [-0.4, -1.11, 0.13], [0.13, 0.13, -1.28]]}], "infrared_active_frequencies_cm-1": [33, 63, 95, 123, 125, 155, 175, 214, 235, 237, 256, 264, 327, 335, 335, 363, 366, 405, 415, 429, 448, 504], "permittivity_that_each_adds": [0.03, 0.03, 0.96, 0.31, 0.08, 0.04, 0.66, 0.13, 0.04, 0.54, 0.06, 0.11, 0.12, 0.03, 0.13, 0.06, 0.35, 0.09, 0.38, 0.0, 0.29, 0.02], "other_optical_frequencies_cm-1": [28, 61, 75, 113, 138, 148, 217, 242, 248, 268, 337, 403, 443, 462, 538], "highest_polar_longitudinal_frequency_cm-1": 545}, "structure": {"cell": {"a": 5.111, "c": 10.054}, "sites": [["Ag", "2a", 0, 0, 0], ["Y", "2a", 0, 0, 0.3283], ["Mg", "2a", 0, 0, 0.6669], ["F", "4c", 0.1736, 0.1736, 0.5092], ["F", "4c", 0.2011, 0.2011, 0.8031], ["F", "4c", 0.2267, 0.2267, 0.1856]], "relaxed_in": "r²SCAN", "starting_structure": "a calculated one from the Alexandria database"}, "ground_state": {"method": "r²SCAN", "program": "dft", "energy_above_hull_meV_per_atom": 92, "magnetic_order": "none"}, "notes_on_the_results": {"notes": ["Of the 4.44 that the ions add to the mean permittivity, 0.96 comes from the vibration at 95 cm⁻¹ (kinetic energy 57% Ag and 32% F), 0.66 from that at 175 cm⁻¹ (69% F and 28% Y) and 0.54 from that at 237 cm⁻¹ (68% F and 28% Y). The polar vibrations' mean frequency, weighted by what each adds and taken over inverse squares, is 156 cm⁻¹. That leaves out those under 95 cm⁻¹, which together add only 0.06.", "The lowest optical vibration's kinetic energy is 100% F, and the highest one's 75% F and 19% Mg.", "The lowest vibration at Γ, at 28 cm⁻¹, is too near zero to tell whether the crystal would distort."]}, "run_times": {"this_property": ["r²SCAN DFPT Γ-point phonons, permittivity and Born charges with their ground state (18 atoms, 75 k-points, further k-points of its own for the field's response): 54 s on 16 vCPUs (AMD EPYC)."]}}